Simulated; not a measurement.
{"formula": "CrFe3", "space_group": "Fm-3m", "property": "Bader charges", "method": {"name": "r²SCAN, with Bader's analysis of the density", "program": "our DFT code", "known_error": "In our tests on over 100 crystals, our DFT code's and VASP's mean charges of an element differed by 0.01 e in the median, and by about 0.3 e at most, in perchlorates, where our DFT code's match a calculation with all the electrons."}, "notes": ["A Bader charge is not an oxidation state: in a salt it's usually smaller, and in an alloy it also counts how the atoms share the space.", "Our own script averages the atoms' charges, and gives any maximum of the density on a bond between two like atoms of a non-metal or metalloid to those atoms.", "Electrons between the atoms, as in an electride, count as an atom's unless the density has a maximum there.", "The remaining notes are on the crystal's structure and ground state.", "r²SCAN puts the magnetic metals Cr, Fe and Co too low in energy beside many of their compounds, so one that has been made can seem unstable, most of all where that element is among its competing phases.", "r²SCAN can give a metal moments that are too large, or that the real one lacks, and can choose the wrong order."], "caution": "The crystal's structure or ground state is in some doubt; see the notes after the results.", "values": {"mean_charges_e": {"Cr": 0.48, "Fe": -0.16}, "mean_basin_volumes_Å3": {"Cr": 11.1, "Fe": 12.2}}, "structure": {"cell": {"a": 5.759}, "sites": [["Cr", "4a", 0, 0, 0], ["Fe", "4b", 0.5, 0.5, 0.5], ["Fe", "8c", 0.25, 0.25, 0.25]], "relaxed_in": "r²SCAN", "starting_structure": "a calculated one from the Open Quantum Materials Database"}, "ground_state": {"method": "r²SCAN", "program": "our DFT code", "energy_above_hull_meV_per_atom": 140, "magnetic_order": "ferrimagnetic"}, "notes_on_the_results": {"notes": ["The remaining notes are on the crystal's structure and ground state.", "Another structure of this formula, one from Alexandria in space group Cmmm, lies 20 meV per atom below the crystal."]}, "run_times": {"this_property": ["Our DFT code, r²SCAN single point with Bader charges (4 atoms, 16×16×16 k-mesh, spin-polarised): 50 s on 4 vCPUs (Intel Xeon)."]}}